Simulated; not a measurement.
{"formula": "Sr2ZrIrO6", "space_group": "Fm-3m", "property": "magnetic ground state among collinear orders", "method": {"name": "r²SCAN", "program": "The DFT code, and the DFT code for spin–orbit coupling, in r²SCAN's locally collinear form", "known_error": "On oxides and halides that come out as metals without a U in our tests, it told rightly whether a magnet has a net moment or is an antiferromagnet in 25 of 44, and gave moments to 32 of 38 that have no magnetic order. Its competing phases and elements may have used any of our builds. Put on one zero, their energies agreed within 0.13 meV per atom in nine of ten, but about one magnetic run in fifty ended in another state."}, "notes": ["The moments are spins alone, and a site's is that within a sphere whose radius is about 0.4 of its atom's shortest bond. That holds only a third to three quarters of a 4d or 5d ion's spin.", "The values with spin–orbit coupling rest on a further run, with no atom moved and the spins started along c. All the others leave it out.", "Without a U, r²SCAN can turn an insulating oxide or halide with moments into a metal.", "The magnetic orders were compared without spin–orbit coupling, which is strong on Ir, and can change which is lowest.", "r²SCAN can give a metal moments that are too large, or that the real one lacks, and can choose the wrong order."], "caution": "Some of these results are doubtful; see the notes after them.", "structure": {"cell": {"a": 8.074}, "sites": [["Sr", "8c", 0.25, 0.25, 0.25], ["Zr", "4a", 0, 0, 0], ["Ir", "4b", 0.5, 0.5, 0.5], ["O", "24e", 0.2547, 0, 0]], "relaxed_in": "r²SCAN", "starting_structure": "a calculated one from the Alexandria database"}, "values": {"magnetic_order": "ferromagnetic", "kind_of_order_is_decided_in_this_method": true, "net_moment_μB_per_formula_unit": 1.0, "magnetisation_T": 0.089, "site_moments_μB": {"Ir": 0.46, "O": 0.06}, "spin_polarisation_at_fermi_level_percent": -98, "whole_band_gap_of_the_insulating_spin_eV": 2.78, "with_spin_orbit": {"sizes_of_spin_moments_μB": {"Ir": 0.24}, "net_spin_moment_μB_per_formula_unit": 0.52}, "without_it_on_the_same_k_points": {"sizes_of_spin_moments_μB": {"Ir": 0.46}, "net_spin_moment_μB_per_formula_unit": 1.0}, "list_of_orders": [{"order": "parallel spins", "energy_meV_per_magnetic_atom": 0}, {"order": "no moments", "energy_meV_per_magnetic_atom": 10.4}, {"order": "spins opposed in 1/4 of the Ir–Ir pairs at 5.71 Å", "energy_meV_per_magnetic_atom": 16.4}, {"order": "spins opposed in half of the Ir–Ir pairs at 5.71 Å (0.3 μB on Ir)", "energy_meV_per_magnetic_atom": 29}]}, "ground_state": {"method": "r²SCAN", "program": "The DFT code, and the DFT code for spin–orbit coupling, in r²SCAN's locally collinear form", "energy_above_hull_meV_per_atom": 10}, "notes_on_the_results": {"notes": ["By their coarse meshes of k-points, the list's energies can be several meV off.", "The polarisation is averaged over about 0.1 eV, and is negative since it favours the minority spin.", "The crystal lies 10 meV per atom above another structure of this formula, one built by analogy with a form of Sr₂LuIrO₆, in space group P2_1/c.", "This is the lowest state found from 15 collinear starts. The list's distances and energies, per Ir, are from rougher runs with fewer k-points, on the structure relaxed from parallel spins. With the full k-points, and relaxed only where that promised a gain, the best other state lies 37 meV per Ir higher. An order that turns over less often, as with two layers up and two down, or unevenly, as with one spin in four, lies closer to parallel spins, at +16.4 meV per Ir with the full k-points, but isn't counted as the best other state. The list leaves out further states, from +36 up.", "The Ir ions lie on a symmetry axis and, by a rough count from the net moment, may have their d level partly filled. Uniform strains that split it led to no clearly lower state, but no run started from a Jahn–Teller distortion that alternates from ion to ion. So r²SCAN could have missed a gap that needs such a distortion, or an order of the orbitals or charges.", "It is a half-metal, with its gap in the majority spin.", "Spin–orbit coupling takes the ground state's density of states at the Fermi level from 0.30 to 0.24 per eV per atom.", "The run with the coupling was started afresh, and also from larger moments. The starts ended within 0.1 meV per atom of each other, and the first is given.", "With spin–orbit coupling, Ir's spin density can point many ways within each atom, and r²SCAN has no unique form for that. The run with it takes the locally collinear form, which follows the spin's direction at each point. The gap and Ir's spin can depend strongly on that choice, and on the code. The projected form, which is the DFT code's default and takes only the spin along one axis, tends to give narrower gaps, and the multicollinear form wider ones. None is known to be the most accurate.", "The integral of the spin density's size, whatever its direction, is 0.75 μB per formula unit with the coupling and 1.12 without it."]}}